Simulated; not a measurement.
{"formula": "ZnMnCr4S8", "space_group": "F-43m", "property": "orbital make-up of the electronic states", "method": {"name": "r²SCAN, with Löwdin's projections of the states", "program": "our DFT code", "known_error": "In our tests on 61 crystals, our DFT code and VASP agreed within 0.05 eV on a centre and 1 point on a share nine times in ten, but another choice of orbitals often changes a share by 10 to 60% of itself, and typically moves a centre by 0.1 eV, or by 0.3 for an early metal's d and 0.7 for a metal's p."}, "notes": ["Our DFT code projects the states on free atoms' orbitals, made orthogonal by Löwdin's method, and our own script averages over energy, so counts and shares are approximate.", "A shell's centre is the mean energy of the middle 80% of its filled states, over all its element's atoms, and its marks are the means around their 10% and 90% points. Its count includes its share of the bonds, so a formally empty shell has one too.", "In our tests against measurement (in arXiv:1505.05245 and arXiv:2007.11150), r²SCAN put the d states of Zn and Cd 1.6 to 3.2 eV too high.", "The shares of the highest filled and the lowest empty state are means over any states that are degenerate with them. Those within 0.3 eV can differ, since a flatter band nearby can outweigh that state.", "The rest of the states lies in shells that aren't named, such as most elements' outer s, or in no orbital, as between the atoms. Most metals' empty p shells aren't projected on, so their neighbours' counts and shares take in part of that weight.", "The remaining notes are on the crystal's structure and ground state.", "r²SCAN can choose the wrong magnetic order, or give one to a crystal that really has none."], "caution": "The crystal's structure or ground state is in some doubt; see the notes after the results.", "structure": {"cell": {"a": 10.045}, "sites": [["Zn", "4a", 0, 0, 0], ["Mn", "4c", 0.25, 0.25, 0.25], ["Cr", "16e", 0.6246, 0.6246, 0.6246], ["S", "16e", 0.3861, 0.3861, 0.3861], ["S", "16e", 0.8651, 0.8651, 0.8651]], "relaxed_in": "r²SCAN", "starting_structure": "a calculated one from the Materials Project"}, "values": {"filled_shells": {"Zn 3d": {"electrons_per_atom": 10.0, "centre_eV": -6.84, "lower_mark_eV": -7.0, "upper_mark_eV": -6.1}, "Mn 3d": {"electrons_per_atom": 5.3, "centre_eV": -2.62, "lower_mark_eV": -4.3, "upper_mark_eV": -0.9}, "Cr 3d": {"electrons_per_atom": 4.7, "centre_eV": -2.25, "lower_mark_eV": -5.5, "upper_mark_eV": -0.9}, "S 3p": {"electrons_per_atom": 4.8, "centre_eV": -3.16, "lower_mark_eV": -5.3, "upper_mark_eV": -1.1}}, "shares_within_0.3_eV_of_the_valence_band_top_percent": {"S 3p": 73, "Mn 3d": 18, "Cr 3d": 5, "the rest": 3}, "shares_within_0.3_eV_of_the_conduction_band_bottom_percent": {"Cr 3d": 56, "S 3p": 17, "Mn 3d": 7, "the rest": 20}, "shares_of_the_highest_filled_state_percent": {"S 3p": 80, "Mn 3d": 16, "Cr 3d": 1, "Zn 3d": 1, "the rest": 3}, "shares_of_the_lowest_empty_state_percent": {"Cr 3d": 63, "S 3p": 1, "the rest": 36}, "other_spins_edge_below_the_valence_band_top_eV": 0.36, "other_spins_edge_above_the_conduction_band_bottom_eV": 0.23, "top_and_bottom_have_opposite_spins": false}, "ground_state": {"method": "r²SCAN", "program": "our DFT code", "energy_above_hull_meV_per_atom": 1, "magnetic_order": "ferrimagnetic"}, "notes_on_the_results": {"notes": ["Energies are from the valence-band top, and states are counted down to −12 eV, or −17 for Zn 3d, Cr 3d and S 3p. A shell may have gaps between its marks, so its centre is a mean and needn't be a level. Weight in a distant band can pull a mark far out, and the centre too.", "The remaining notes are on the crystal's structure and ground state.", "Without a U, the gap in r²SCAN of a compound with moments on an open d shell can be several times too narrow."]}, "run_times": {"this_property": ["Our DFT code, r²SCAN single point with density of states (14 atoms, 5×5×5 k-mesh, 10×10×10 k-mesh for the density of states, spin-polarised): 46 s on 16 vCPUs (AMD EPYC)."]}}